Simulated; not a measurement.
{"formula": "Ni5SnB", "space_group": "P4/mmm", "property": "electric field gradients and quadrupole couplings", "method": {"name": "r²SCAN", "program": "our DFT code", "known_error": "In our tests on 74 crystals, none a known magnet or with a U, 83 quadrupole couplings lay typically 10% from the measured ones, but small ones can be far off, and in four salts with nearly degenerate d orbitals Fe's Mössbauer splittings were mostly 1.6 to 3 times too large."}, "notes": ["The gradients are for atoms at rest. Vzz is the tensor's principal value of largest size. A coupling is the size of eQVzz/h, for the isotope's tabulated quadrupole moment Q (Stone, IAEA, INDC(NDS)-0833, 2021). A site's number counts its element's sites in the structure's order.", "Spin–orbit coupling is left out, which can move the gradients at and beside Sn. In our tests it moved some heavy elements' by next to nothing, and Bi's in Bi₂Se₃ by over half.", "The gradients are those of the magnetic state, whose order, uneven filling of the orbitals or slight distortion can give a site a gradient or an asymmetry that the structure's symmetry forbids. Where it makes a site's atoms differ, the largest is given. An NQR line leaves out the hyperfine field of that order, which would split it."], "caution": "Some of these results are doubtful; see the notes after them.", "structure": {"cell": {"a": 3.543, "c": 6.225}, "sites": [["Ni", "1a", 0, 0, 0], ["Ni", "4i", 0, 0.5, 0.3121], ["Sn", "1c", 0.5, 0.5, 0], ["B", "1b", 0, 0, 0.5]], "relaxed_in": "r²SCAN", "starting_structure": "a calculated one from the Alexandria database"}, "values": {"sites": {"Ni1": {"Vzz_1e21_V_per_m2": -4.28, "asymmetry": 0.0, "isotope": "61Ni", "quadrupole_coupling_size_MHz": 16.8, "highest_NQR_line_MHz": 8.38}, "Ni2": {"Vzz_1e21_V_per_m2": 1.29, "asymmetry": 0.63, "isotope": "61Ni", "quadrupole_coupling_size_MHz": 5.06, "highest_NQR_line_MHz": 2.69}, "Sn": {"Vzz_1e21_V_per_m2": 0.48, "asymmetry": 0.0}, "B": {"Vzz_1e21_V_per_m2": 0.26, "asymmetry": 0.0, "Vzz_axis": "along c", "isotope": "11B", "quadrupole_coupling_size_MHz": 0.252, "highest_NQR_line_MHz": 0.126}}}, "ground_state": {"method": "r²SCAN", "program": "our DFT code", "energy_above_hull_meV_per_atom": 97, "magnetic_order": "ferromagnetic", "kind_of_order_is_decided_in_this_method": false}, "notes_on_the_results": {"notes": ["By Löwdin's projections, B's p orbital along the axis of Vzz holds 0.97 electrons, and the two across it 0.99 each on average. These counts move charge from anions to cations, so they compare only between sites with like neighbours, and to about 0.03 electron. In our tests an imbalance of under 0.2 electron followed the gradient poorly.", "The gradient at Ni1 and Ni2 is less sure than the known error says. In our repeats of gradients over 0.3 × 10²¹ V/m² that passed our other checks, our DFT code's and VASP's sizes differed by over a quarter at 17 of 48 sites of Ni and 12 of 44 of Ir, against 4% of all others.", "At Ni1, Ni2 and Sn, a coarser mesh of k-points may change the gradient by up to a quarter, or by 0.04 × 10²¹ V/m² where it is small.", "The remaining notes are on the crystal's structure and ground state.", "The magnetic order is undecided, since the lowest states are too close to rank with confidence. DFT often gives a metal weak moments that the real one lacks, so this one's may not be real."]}, "run_times": {"this_property": ["Our DFT code, r²SCAN single point with electric field gradients, 2 runs (7 atoms, spin-polarised): 70 s (2,268 k-points) and 1.7 min (5,054 k-points) on 16 vCPUs (Intel Xeon).", "Our DFT code, r²SCAN single point (7 atoms, 1,152 k-points, spin-polarised): 3.2 min on 4 vCPUs (Intel Xeon).", "Together these used 59 vCPU-minutes."]}}